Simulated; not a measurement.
{"formula": "LaY5Cu4", "space_group": "P4/mmm", "property": "optical response and colour of a metal", "method": {"name": "r²SCAN", "program": "dft", "known_error": "In our tests on 21 metals, its reflectance near 633 nm missed the measured one by 4 percentage points in the median, but by 19 to 28 in copper, TiN and AuAl₂, and in an earlier test by 38 in VN."}, "notes": ["The spectrum is that of independent particles, without local fields or spin–orbit coupling. The free electrons' damping isn't calculated, but taken as 0.1 eV. The transitions between bands are smeared by 0.1 eV, and their lifetimes, which would smooth peaks and dips, are left out.", "A reflectance is a flat surface's at normal incidence, and the colour is that of its mirror reflection in daylight. They and ε are means over polarisations. The film is free-standing and has that mean ε, and the sunlight is AM1.5G. The sphere is far smaller than the wavelength, and a value for a range is a mean over photon energy.", "r²SCAN puts the filled d bands of Cu too high, so any transitions from them begin too low, in a true metal by some tenths of an eV. r²SCAN misplaces the f levels of La, so the transitions from or to them are unreliable.", "The lowest plasmon is taken as the first energy at which ε₁ rises through zero with an ε₂ under 2, or under 5 if that zero is sharp. The strongest peak of energy loss can lie far higher. Over 8 eV ε₁ often grazes zero, so the plasmon can be many eV wide, and another zero could have counted. Its energy hasn't been tested against measurement."], "values": {"unscreened_plasma_energy_of_free_electrons_eV": 4.04, "least_unscreened_plasma_energy_over_polarisations_eV": 2.81, "polarisation_of_plasmon_and_onset": "across c", "lowest_plasmon_eV": 11.81, "interband_onset_eV": null, "reflectance_percent": {"450 nm": 45, "550 nm": 54, "633 nm": 58, "650 nm": 59}, "permittivity_at_633_nm": {"ε1": -6.0, "ε2": 11}, "interband_ε2": {"0.5 eV": 73, "0.75 eV": 57, "1 eV": 35, "1.25 eV": 22, "1.5 eV": 16, "2 eV": 11, "3 eV": 6.4, "5 eV": 6.6}, "plasmonic_quality_−ε1/ε2_at_633_nm": 0.53, "colour_CIELAB": {"L*": 78, "a*": 0, "b*": 9, "C*": 9}, "sunlight_absorbed_by_an_opaque_piece_percent": 37, "daylight_through_a_10_nm_film_percent": 39, "width_of_hyperbolic_range_eV": 0.0, "absorption_of_a_small_sphere_in_water_um2_per_um3": {"400 to 700 nm": 29, "700 to 1350 nm": 5.8}, "mean_interband_ε2_from_800_to_2500_nm": 39}, "structure": {"cell": {"a": 3.48, "c": 19.586}, "sites": [["La", "1a", 0, 0, 0], ["Y", "1d", 0.5, 0.5, 0.5], ["Y", "2h", 0.5, 0.5, 0.1499], ["Y", "2h", 0.5, 0.5, 0.3239], ["Cu", "2g", 0, 0, 0.2338], ["Cu", "2g", 0, 0, 0.4127]], "relaxed_in": "r²SCAN", "starting_structure": "a calculated one from the Alexandria database"}, "ground_state": {"method": "r²SCAN", "program": "dft", "energy_above_hull_meV_per_atom": 31, "magnetic_order": "none"}, "notes_on_the_results": {"notes": ["The free electrons' plasma energy is 4.04 eV (4.5 across c and 2.8 along c). The plasmon is given for light polarised across c, where the crystal conducts best. That polarisation's ε₁ first rises through zero at 3.16 eV, but with an ε₂ of 6.3 that is too damped to count as a plasmon. The lowest zero that is sharp, or has little loss, is the plasmon at 11.81 eV.", "Up to 8 eV, the mean ε₂ of the transitions between bands has a local peak of 9.6 at 4.0 eV. For light polarised across c, the ε₂ of the transitions between bands is already over 1 at 0.3 eV, the lowest energy that is looked at, so no onset is given. A clear window, in which it stays under 1 just above the plasmon, is looked for only where the plasmon lies under 5 eV.", "At 633 nm, by axis, ε is −4.4 + 11i across c and −9.1 + 12i along c. Depending on the polarisation, it reflects 54% across c and 65% along c, a contrast of 11 points.", "Between 0.5 and 5 eV, a small sphere of it in water absorbs with its most prominent peak at 2.93 eV, where its cross-section for each volume is 43 μm² per μm³ and ε is −1.5 + 6.7i for the polarisation that absorbs most. By 5 eV that cross-section has risen further, to 79. The sphere's plasmon needs ε₁ near −3.5 and a small ε₂.", "From 4.07 eV to 4.15 eV, ε₁ is negative for one polarisation and positive for another, and that is the widest of several such stretches. But to count as hyperbolic it has to be larger in size than ε₂ in both, and no such range is 0.05 eV wide. Within that stretch it comes nearest at 4.09 eV, where ε is 0.20 + 9.7i across c and −0.21 + 9.0i along c."]}, "run_times": {"this_property": ["r²SCAN single point with independent-particle optics (10 atoms, 324 k-points, 162-point k-mesh for the optics, 179 bands, k·p interpolation between the k-points): 1.9 min on 4 vCPUs (AMD EPYC)."]}}